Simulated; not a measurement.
{"formula": "Y2RuRh", "space_group": "P4/mmm", "property": "plasma frequency and Fermi velocity", "method": {"name": "r²SCAN", "program": "The DFT code and BoltzTraP2 26.3.1", "known_error": "In our tests on 28 metals, its plasma frequencies missed the measured ones by 13% in the median and were mostly too high, most of all in the magnets Fe and FeSn, at 1.7 and 2.6 times the measured."}, "notes": ["BoltzTraP2 interpolated the bands from 250 irreducible k-points. The sums over the Fermi surface are at 300 K, without spin–orbit coupling. The plasma frequency is Drude's, unscreened. All electrons are taken to have one mean free path λ, which isn't calculated. Correlations that make electrons heavier are left out."], "values": {"plasma_frequency_eV": 5.85, "rms_fermi_velocity_1e5_m_per_s": 7.8, "resistivity_times_mean_free_path_1e-16_ohm_m2": 11.6, "lowest_plasma_frequency_eV": 5.72, "highest_plasma_frequency_eV": 5.92, "resistivity_times_mean_free_path_along_best_axis_1e-16_ohm_m2": 11.3, "resistivity_times_mean_free_path_along_worst_axis_1e-16_ohm_m2": 12.4}, "structure": {"cell": {"a": 4.804, "c": 3.411}, "sites": [["Y", "2e", 0, 0.5, 0.5], ["Ru", "1a", 0, 0, 0], ["Rh", "1c", 0.5, 0.5, 0]], "relaxed_in": "r²SCAN", "starting_structure": "a calculated one from the Open Quantum Materials Database"}, "ground_state": {"method": "r²SCAN", "program": "dft", "energy_above_hull_meV_per_atom": 6, "magnetic_order": "none"}, "notes_on_the_results": {"notes": ["The plasma frequency is 5.92 eV in the ab plane and 5.72 along c, with a root mean square of 5.85. On their own k-mesh, these sums have 0.42 states per eV and atom at the Fermi level.", "The resistivity times λ is 11.3 × 10⁻¹⁶ Ω m² in the ab plane and 12.4 along c, with a harmonic mean of 11.6."]}, "run_times": {"this_property": ["r²SCAN single point with band energies, 3 runs (4 atoms, 512 k-points): from 9 s (bands at 250 k-points) to 13 s (bands at 100 k-points) on 4 vCPUs, summing to 33 s.", "BoltzTraP2, band interpolation and Boltzmann transport, 2 runs (4 atoms, 6 bands): 10 s (100 irreducible k-points) and 12 s (250 irreducible k-points) on 4 vCPUs (Intel Xeon).", "Together these used 3.7 vCPU-minutes."]}}